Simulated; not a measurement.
{"formula": "AgMgRhF6", "space_group": "P-31c", "property": "spin–orbit splittings at the band edges", "method": {"name": "r²SCAN with spin–orbit coupling", "program": "dft", "known_error": "In our tests on 11 semiconductors with no atom heavier than tellurium, r²SCAN's split-off energies were typically 5% under the measured ones (in Carrier and Wei, arXiv:cond-mat/0403409), while its gaps are usually too narrow, and its spin splittings have had only one test against measurement (Sakano et al., arXiv:1205.3005)."}, "notes": ["The bands, and so the gap, were made self-consistent with spin–orbit coupling, with no atom moved.", "The crystal has an inversion, which with time reversal keeps every level twofold, so no band's spins are split.", "Coordinates of k are in the reciprocal axes of the conventional cell.", "The remaining notes are on the crystal's structure and ground state.", "r²SCAN puts Cu's and Ag's filled d levels too high, so such a compound's gap is typically 1 to 2 eV too narrow, and can close."], "values": {"r²SCAN_gap_without_the_coupling_eV": 2.23, "r²SCAN_gap_with_the_coupling_eV": 2.2, "valence_top_at": "Γ", "conduction_bottom_at": "near k = (0.46, −0.21, 0.33)", "valence_spin_splitting_meV": 0, "valence_spin_splitting_coefficient_α_eV_Å": 0, "conduction_spin_splitting_meV": 0, "conduction_spin_splitting_coefficient_α_eV_Å": 0}, "structure": {"cell": {"a": 5.255, "c": 10.422}, "sites": [["Ag", "2b", 0, 0, 0], ["Mg", "2c", "1/3", "2/3", 0.25], ["Rh", "2d", "2/3", "1/3", 0.25], ["F", "12i", 0.0013, 0.3598, 0.648]], "relaxed_in": "r²SCAN", "starting_structure": "a calculated one from the Alexandria database"}, "ground_state": {"method": "r²SCAN", "program": "dft", "energy_above_hull_meV_per_atom": 30, "magnetic_order": "none"}, "notes_on_the_results": {"notes": ["Without the coupling, neither edge is a threefold level that lies clear of the other bands, so no split-off energy is given."]}, "run_times": {"this_property": ["r²SCAN+SOC single point with band energies (18 atoms, 48 k-points, with a search for the band edges over many further k-points): 13 s on 16 vCPUs (AMD EPYC)."]}}